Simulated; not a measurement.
{"series": "added X (4.7 per nm², or 1/3 for each (1×1) cell of the unreconstructed face), on bare W(110)", "what_changes": "the halogen X", "about": "These values are gathered from the members' own records, and the series may have further members that aren't given here. A pair of members is compared in the methods that have both. The methods disagree on it if two put it in opposite orders, each by more than any stated margin, and it's otherwise too close to tell if one is within that margin. Signs are counted likewise. A percentage is null where the mean size is within the margin. Agreement between methods doesn't show that they're right.", "quantities": [{"quantity": "the mean energy of 1/2 X₂(g) → X(surface), in eV", "methods_and_checks": ["r²SCAN+rVV10, on the lowest structures that a search on learned potentials and DFT's relaxations found. A mean or a change counts from the starting surface. RPBE and rev-vdW-DF2 are single points on the r²SCAN+rVV10 structures and lattice, and of those only rev-vdW-DF2 has dispersion. The cell keeps the untreated lattice, so a modified layer can be strained. Energies have no zero-point, thermal or spin–orbit terms, and none is a barrier. Against measurements, r²SCAN+rVV10 overbound atoms on metals by a mean 12% of their bonds (28% for halogens), where RPBE erred by 5%, and its shifts of levels were off by 38%. Both missed our marks."], "members": [{"member": "F", "note": "The added atoms lie on the surface, and break none of its back bonds.", "r²SCAN+rVV10": -4.19, "RPBE": -3.5, "rev-vdW-DF2": -3.91}, {"member": "Cl", "note": "The added atoms lie on the surface, and break none of its back bonds.", "r²SCAN+rVV10": -3.07, "RPBE": -2.32, "rev-vdW-DF2": -2.82}, {"member": "Br", "note": "The added atoms lie on the surface, and break none of its back bonds.", "r²SCAN+rVV10": -2.88, "RPBE": -2.12, "rev-vdW-DF2": -2.63}, {"member": "I", "note": "The added atoms lie on the surface, and break none of its back bonds.", "r²SCAN+rVV10": -2.72, "RPBE": -1.9, "rev-vdW-DF2": -2.48}], "agreement": {"margin": 0.03, "all methods": {"on_each_member's_sign": {"agree": 4, "disagree": 0}, "on_each_pair's_order": {"agree": 6, "disagree": 0}}, "RPBE against r²SCAN+rVV10": {"on_each_member's_sign": {"agree": 4, "disagree": 0}, "on_each_pair's_order": {"agree": 6, "disagree": 0}, "mean_difference": 0.755, "mean_absolute_difference_as_percent_of_the_mean_size": 23.5, "mean_absolute_difference_in_changes_between_members_as_percent_of_their_mean_size": 8.7}, "rev-vdW-DF2 against r²SCAN+rVV10": {"on_each_member's_sign": {"agree": 4, "disagree": 0}, "on_each_pair's_order": {"agree": 6, "disagree": 0}, "mean_difference": 0.255, "mean_absolute_difference_as_percent_of_the_mean_size": 7.9, "mean_absolute_difference_in_changes_between_members_as_percent_of_their_mean_size": 2.6}}}, {"quantity": "the change of the work function, in eV", "methods_and_checks": ["r²SCAN+rVV10, on the lowest structures that a search on learned potentials and DFT's relaxations found. A mean or a change counts from the starting surface. RPBE and rev-vdW-DF2 are single points on the r²SCAN+rVV10 structures and lattice, and of those only rev-vdW-DF2 has dispersion. The cell keeps the untreated lattice, so a modified layer can be strained. Energies have no zero-point, thermal or spin–orbit terms, and none is a barrier. Against measurements, r²SCAN+rVV10 overbound atoms on metals by a mean 12% of their bonds (28% for halogens), where RPBE erred by 5%, and its shifts of levels were off by 38%. Both missed our marks."], "members": [{"member": "F", "r²SCAN+rVV10": 0.09, "RPBE": 0.1, "rev-vdW-DF2": 0.13}, {"member": "Cl", "r²SCAN+rVV10": -0.53, "RPBE": -0.45, "rev-vdW-DF2": -0.49}, {"member": "Br", "r²SCAN+rVV10": -0.63, "RPBE": -0.57, "rev-vdW-DF2": -0.62}, {"member": "I", "r²SCAN+rVV10": -0.89, "RPBE": -0.82, "rev-vdW-DF2": -0.88}], "agreement": {"margin": 0.03, "all methods": {"on_each_member's_sign": {"agree": 4, "disagree": 0}, "on_each_pair's_order": {"agree": 6, "disagree": 0}}, "RPBE against r²SCAN+rVV10": {"on_each_member's_sign": {"agree": 4, "disagree": 0}, "on_each_pair's_order": {"agree": 6, "disagree": 0}, "mean_difference": 0.055, "mean_absolute_difference_as_percent_of_the_mean_size": 10.3, "mean_absolute_difference_in_changes_between_members_as_percent_of_their_mean_size": 7.2}, "rev-vdW-DF2 against r²SCAN+rVV10": {"on_each_member's_sign": {"agree": 4, "disagree": 0}, "on_each_pair's_order": {"agree": 6, "disagree": 0}, "mean_difference": 0.025, "mean_absolute_difference_as_percent_of_the_mean_size": 4.7, "mean_absolute_difference_in_changes_between_members_as_percent_of_their_mean_size": 3.9}}}, {"quantity": "the energy to take off W(g), in eV", "methods_and_checks": ["r²SCAN+rVV10. Each value is one local removal from the lowest structure that a search found, with ligands from within 5 Å. What stays behind was only relaxed, so a value is an upper bound, and can jump by several eV between members with the atom that was within reach and how well its hole heals. All the methods share those structures, so their agreement doesn't make such a jump a trend in etching. None has been checked against a measurement. RPBE and rev-vdW-DF2 are single points on the r²SCAN+rVV10 structures and lattice, and of those only rev-vdW-DF2 has dispersion. The cell keeps the untreated lattice, so a modified layer can be strained. Energies have no zero-point, thermal or spin–orbit terms, and none is a barrier."], "members": [{"member": "F", "note": "Bonds cut: 6 W–W and 1 W–F.", "r²SCAN+rVV10": 8.74, "RPBE": 7.74, "rev-vdW-DF2": 8.99}, {"member": "Cl", "note": "Bonds cut: 6 W–W and 1 W–Cl.", "r²SCAN+rVV10": 9.37, "RPBE": 8.49, "rev-vdW-DF2": 9.7}, {"member": "Br", "note": "Bonds cut: 6 W–W and 1 W–Br.", "r²SCAN+rVV10": 9.64, "RPBE": 8.75, "rev-vdW-DF2": 9.93}, {"member": "I", "note": "Bonds cut: 6 W–W and 1 W–I.", "r²SCAN+rVV10": 9.86, "RPBE": 9.0, "rev-vdW-DF2": 10.15}], "agreement": {"margin": 0.03, "all methods": {"on_each_member's_sign": {"agree": 4, "disagree": 0}, "on_each_pair's_order": {"agree": 6, "disagree": 0}}, "RPBE against r²SCAN+rVV10": {"on_each_member's_sign": {"agree": 4, "disagree": 0}, "on_each_pair's_order": {"agree": 6, "disagree": 0}, "mean_difference": -0.907, "mean_absolute_difference_as_percent_of_the_mean_size": 9.7, "mean_absolute_difference_in_changes_between_members_as_percent_of_their_mean_size": 11.8}, "rev-vdW-DF2 against r²SCAN+rVV10": {"on_each_member's_sign": {"agree": 4, "disagree": 0}, "on_each_pair's_order": {"agree": 6, "disagree": 0}, "mean_difference": 0.29, "mean_absolute_difference_as_percent_of_the_mean_size": 3.1, "mean_absolute_difference_in_changes_between_members_as_percent_of_their_mean_size": 6.6}}}, {"quantity": "the energy to take off WX₄(g), in eV", "methods_and_checks": ["r²SCAN+rVV10. Each value is one local removal from the lowest structure that a search found, with ligands from within 5 Å. What stays behind was only relaxed, so a value is an upper bound, and can jump by several eV between members with the atom that was within reach and how well its hole heals. All the methods share those structures, so their agreement doesn't make such a jump a trend in etching. None has been checked against a measurement. RPBE and rev-vdW-DF2 are single points on the r²SCAN+rVV10 structures and lattice, and of those only rev-vdW-DF2 has dispersion. The cell keeps the untreated lattice, so a modified layer can be strained. Energies have no zero-point, thermal or spin–orbit terms, and none is a barrier."], "members": [{"member": "F", "note": "Bonds cut: 6 W–W and 8 W–F. It had 2 of its 4 ligands, and took 2 from other atoms.", "r²SCAN+rVV10": 7.91, "RPBE": 5.29, "rev-vdW-DF2": 6.95}, {"member": "Cl", "note": "Bonds cut: 6 W–W and 10 W–Cl. It had 2 of its 4 ligands, and took 2 from other atoms.", "r²SCAN+rVV10": 10.48, "RPBE": 7.47, "rev-vdW-DF2": 9.87}, {"member": "Br", "note": "Bonds cut: 6 W–W and 11 W–Br. It had 1 of its 4 ligands, and took 3 from other atoms.", "r²SCAN+rVV10": 11.14, "RPBE": 8.11, "rev-vdW-DF2": 10.52}, {"member": "I", "note": "Bonds cut: 6 W–W and 11 W–I. It had 1 of its 4 ligands, and took 3 from other atoms.", "r²SCAN+rVV10": 12.32, "RPBE": 8.98, "rev-vdW-DF2": 11.59}], "agreement": {"margin": 0.03, "all methods": {"on_each_member's_sign": {"agree": 4, "disagree": 0}, "on_each_pair's_order": {"agree": 6, "disagree": 0}}, "RPBE against r²SCAN+rVV10": {"on_each_member's_sign": {"agree": 4, "disagree": 0}, "on_each_pair's_order": {"agree": 6, "disagree": 0}, "mean_difference": -3.0, "mean_absolute_difference_as_percent_of_the_mean_size": 28.7, "mean_absolute_difference_in_changes_between_members_as_percent_of_their_mean_size": 15.7}, "rev-vdW-DF2 against r²SCAN+rVV10": {"on_each_member's_sign": {"agree": 4, "disagree": 0}, "on_each_pair's_order": {"agree": 6, "disagree": 0}, "mean_difference": -0.73, "mean_absolute_difference_as_percent_of_the_mean_size": 7.0, "mean_absolute_difference_in_changes_between_members_as_percent_of_their_mean_size": 8.4}}}]}